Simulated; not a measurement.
{"material": "amorphous Zn₃₄Al₂₆Sn₂₃In₁₇ oxide", "family": "amorphous oxide semiconductors", "design": {"base": "Zn", "second": "Sn", "second_percent": 23, "third": "In", "third_percent": 17, "fourth": "Al", "fourth_percent": 26}, "nominal_atomic_percent": {"Al": 10.63, "In": 6.95, "O": 59.1, "Sn": 9.41, "Zn": 13.91}, "method": "The learned potential PET-MAD-S 1.6 cooled 6 melts of about 101 atoms (starting temperature 3200 to 4000 K) at 70 to 250 K/ps, with its pressure corrected to DFT's, to 45% of their starting temperature, and then to 300 K in a few ps. r²SCAN+rVV10 then relaxed each glass's atoms and volume at 0 K. Springs kept the hot anions from pairing. So fast a quench leaves more disorder than a real glass has, and the composition may really crystallise or unmix. VASP then calculated the cells in r²SCAN+rVV10 at one k-point, without spin. A cell counts as relaxed if no force is over 0.15 eV/Å. A learned potential proposes how the ions follow a strain or a field, and directions in which it slides are pinned. That can leave one cell's modulus a fifth too high. The moduli are Voigt's averages, an upper bound. Neighbours are counted within 1.32 times the cation's usual distance to its three nearest anions, and their means are over the cations. The mean bond length averages each kind of bond's median. The formation energy is from the elements' crystals and molecules, whose runs had their own cutoff and k-meshes, with no correction. The electrons' responses are plain r²SCAN's. ε∞ is from our DFT code, by perturbation theory on a 3×3×3 mesh, with the cells as VASP had relaxed them. The ions' part of κ is VASP's, with Born charges from a finite field at one k-point. The spectrum is VASP's, of independent electrons on a 3×3×3 mesh, with the empty bands raised by HSE06's shift. Tauc's line is fitted where α is 30,000 to 200,000 per cm, and no gap is given where it ends well below the cells' lowest transitions. The index is at 633 nm, from our DFT code's ε∞, with that spectrum's dispersion.", "check_against_measurements": {"summary": "Against measurements on dense films and bulk glasses of oxides and oxynitrides, this method's mean error, and its root-mean-square error in a change, were: density 1% low and 5% (45 cases); Young's modulus 18% low and 21% (29 cases); index 1% high and 3% (34 cases); dielectric constant κ 3% low and 37% (76 cases); Tauc gap 13% low and 23% (31 cases, and 1 with no value). Over amorphous materials of all sorts, they were 1% high and 2% for 50 bond lengths, and 1% high and 13% for 53 coordination numbers. No formation energy or thermal conductivity was compared. Those cases had ε∞ from VASP's finite field at one k-point, so the index and κ with our DFT code's ε∞ haven't been compared with measurements.", "properties": {"density": {"bar": "met", "least_change_taken_as_resolved": "12%"}, "Young's modulus": {"bar": "missed, with an error in a change of 21% (23% among films), against a bar of 11% and 64% for predicting no change", "least_change_taken_as_resolved": "26%"}, "refractive index": {"bar": "missed, with an error in a change of 4.1% among films, against a bar of 3.5% and 19% for predicting no change", "least_change_taken_as_resolved": "7%"}, "dielectric constant κ": {"bar": "missed, with an error in a change of 37% (45% among films), against a bar of 15% and 90% for predicting no change", "least_change_taken_as_resolved": "57%"}, "mean bond length": {"bar": "missed, with an error in a change of 2.7% among films, against a bar of 2% and 22% for predicting no change", "least_change_taken_as_resolved": "4%"}, "mean coordination number": {"bar": "missed, with an error in a change of 13% (15% among films), against a bar of 10% and 69% for predicting no change", "least_change_taken_as_resolved": "17%"}}}, "density_g_per_cm3": {"mean": 5.5, "standard_error": 0.058, "cells": 6}, "youngs_modulus_gpa": {"mean": 114.663, "standard_error": 4.287, "cells": 6}, "refractive_index": {"mean": 1.993, "standard_error": 0.005, "cells": 4}, "static_dielectric_constant": {"mean": 13.416, "standard_error": 0.595, "cells": 4}, "mean_coordination": {"mean": 4.931, "standard_error": 0.055, "cells": 6}, "mean_bond_length_angstrom": {"mean": 1.998, "standard_error": 0.006, "cells": 6}, "formation_energy_ev_per_atom": {"mean": -2.083, "standard_error": 0.01, "cells": 6}, "reuss_lower_bound_on_youngs_modulus_gpa": 104.5, "neighbours": {"Al": {"O": {"number": 4.453, "median_distance_angstrom": 1.79}}, "In": {"O": {"number": 5.548, "median_distance_angstrom": 2.146}}, "O": {"Al": {"number": 0.798, "median_distance_angstrom": 1.79}, "In": {"number": 0.653, "median_distance_angstrom": 2.146}, "Sn": {"number": 0.922, "median_distance_angstrom": 2.065}, "Zn": {"number": 1.039, "median_distance_angstrom": 2.006}}, "Sn": {"O": {"number": 5.772, "median_distance_angstrom": 2.065}}, "Zn": {"O": {"number": 4.417, "median_distance_angstrom": 2.006}}}, "notes_on_the_results": {"remarks": ["1 of the 6 melts showed Bragg peaks at first, and ended amorphous only when cooled again, faster.", "HSE06's highest filled and lowest empty levels at Γ, which may be a defect's, lie 2.86, 2.32, 2.61, 2.70 eV apart in the cells. It puts the six levels on each side of the gap 1.19 eV further apart, on average, than r²SCAN does.", "No Tauc gap is given, since the fitted line ends below the cells' lowest transitions.", "The cells' own indices are 2.001, 1.992, 1.980, 2.000, and those cells' mean density is 5.522 g/cm³."]}, "run_times": ["r²SCAN response to a field in our DFT code, 4 runs (100 to 103 atoms): 25 to 42 s each on one H100."]}